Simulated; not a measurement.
{"formula": "LiGaSnSe4", "space_group": "I-4", "property": "orbital make-up of the electronic states", "method": {"name": "r²SCAN+rVV10, with Löwdin's projections of the states", "program": "our DFT code", "known_error": "In our tests on 61 crystals, our DFT code and VASP agreed within 0.05 eV on a centre and 1 point on a share nine times in ten, but another choice of orbitals often changes a share by 10 to 60% of itself, and typically moves a centre by 0.1 eV, or by 0.3 for an early metal's d and 0.7 for a metal's p."}, "notes": ["Our DFT code projects the states on free atoms' orbitals, made orthogonal by Löwdin's method, and our own script averages over energy, so counts and shares are approximate.", "A shell's centre is the mean energy of the middle 80% of its filled states, over all its element's atoms, and its marks are the means around their 10% and 90% points. Its count includes its share of the bonds, so a formally empty shell has one too.", "Energies are from the valence-band top, and states are counted down to −17 eV. A shell may have gaps between its marks, so its centre is a mean and needn't be a level. Weight in a distant band can pull a mark far out, and the centre too.", "The shares of the highest filled and the lowest empty state are means over any states that are degenerate with them. Those within 0.3 eV can differ, since a flatter band nearby can outweigh that state.", "The rest of the states lies in shells that aren't named, such as most elements' outer s, or in no orbital, as between the atoms. Most metals' empty p shells aren't projected on, so their neighbours' counts and shares take in part of that weight.", "These states are calculated without spin–orbit coupling, which would split Se 4p and Sn 5p.", "The remaining notes are on the crystal's structure and ground state.", "The gap in r²SCAN+rVV10 is typically 20 to 30% too narrow, by our tests.", "With spin–orbit coupling a gap in r²SCAN+rVV10 is usually too narrow, so it needn't be nearer the real one than the gap without."], "values": {"filled_shells": {"Ga 4s": {"electrons_per_atom": 1.0, "centre_eV": -6.8, "lower_mark_eV": -12.9, "upper_mark_eV": -4.5}, "Ga 4p": {"electrons_per_atom": 1.8, "centre_eV": null, "lower_mark_eV": null, "upper_mark_eV": -1.4}, "Sn 5s": {"electrons_per_atom": 1.3, "centre_eV": -7.53, "lower_mark_eV": -12.9, "upper_mark_eV": -5.1}, "Sn 5p": {"electrons_per_atom": 2.0, "centre_eV": null, "lower_mark_eV": null, "upper_mark_eV": -1.5}, "Se 4p": {"electrons_per_atom": 4.6, "centre_eV": -1.81, "lower_mark_eV": -4.7, "upper_mark_eV": -0.3}}, "shares_within_0.3_eV_of_the_valence_band_top_percent": {"Se 4p": 95, "Sn 5p": 1, "the rest": 3}, "shares_within_0.3_eV_of_the_conduction_band_bottom_percent": {"Se 4p": 52, "Sn 5s": 29, "Ga 4p": 2, "Ga 4s": 2, "the rest": 14}, "shares_of_the_highest_filled_state_percent": {"Se 4p": 96, "Sn 5p": 1, "the rest": 3}, "shares_of_the_lowest_empty_state_percent": {"Se 4p": 42, "Sn 5s": 21, "Ga 4s": 5, "the rest": 32}}, "structure": {"cell": {"a": 5.821, "c": 10.772}, "sites": [["Li", "2a", 0, 0, 0], ["Ga", "2c", 0, 0.5, 0.25], ["Sn", "2b", 0, 0, 0.5], ["Se", "8g", 0.245, 0.2547, 0.639]], "relaxed_in": "r²SCAN+rVV10", "starting_structure": "a calculated one, made by putting other elements into a structure from the Materials Project or the Crystallography Open Database and relaxing it with the learned potential PET-OMat"}, "ground_state": {"method": "r²SCAN+rVV10", "program": "our DFT code", "energy_above_hull_meV_per_atom": 25, "magnetic_order": "none"}, "notes_on_the_results": {"notes": ["Part of Ga 4p lies far down, among the s bands, which pull its lower mark down to −12.4 eV, and can pull its centre too, which comes out at −5.15 eV, so neither is given as a value.", "Part of Sn 5p lies far down, among the s bands, which pull its lower mark down to −12.2 eV, and can pull its centre too, which comes out at −4.48 eV, so neither is given as a value."]}, "run_times": {"this_property": ["Our DFT code, r²SCAN+rVV10 single point with density of states (7 atoms, 5×5×5 k-mesh, 11×11×11 k-mesh for the density of states): 11 s on 16 vCPUs (AMD EPYC)."]}}